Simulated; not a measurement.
{"formula": "BaAu6Ga2Ge2", "space_group": "P-1", "property": "plasma frequency and Fermi velocity", "method": {"name": "r²SCAN", "program": "The DFT code and BoltzTraP2 26.3.1", "known_error": "In our tests on 28 metals, its plasma frequencies missed the measured ones by 13% in the median and were mostly too high, most of all in the magnets Fe and FeSn, at 1.7 and 2.6 times the measured."}, "notes": ["BoltzTraP2 interpolated the bands from 3204 irreducible k-points. The sums over the Fermi surface are at 300 K, without spin–orbit coupling. The plasma frequency is Drude's, unscreened. All electrons are taken to have one mean free path λ, which isn't calculated. Correlations that make electrons heavier are left out.", "The remaining notes are on the crystal's structure and ground state.", "The crystal's structure is within 0.1 Å of space group C2/m."], "values": {"plasma_frequency_eV": 3.94, "rms_fermi_velocity_1e5_m_per_s": 6.66, "resistivity_times_mean_free_path_1e-16_ohm_m2": 22.8, "lowest_plasma_frequency_eV": 3.24, "highest_plasma_frequency_eV": 4.93, "resistivity_times_mean_free_path_along_best_axis_1e-16_ohm_m2": 16.7, "resistivity_times_mean_free_path_along_worst_axis_1e-16_ohm_m2": 28.2}, "structure": {"cell": {"a": 6.492, "b": 6.496, "c": 6.945, "alpha": 87.79, "beta": 87.43, "gamma": 62.68}, "sites": [["Ba", "1a", 0, 0, 0], ["Au", "2i", 0.0355, 0.478, 0.7853], ["Au", "2i", 0.483, 0.482, 0.6974], ["Au", "2i", 0.4823, 0.0341, 0.7836], ["Ga", "2i", 0.3676, 0.3661, 0.0387], ["Ge", "2i", 0.2952, 0.2998, 0.4543]], "relaxed_in": "r²SCAN", "starting_structure": "a calculated one from the Alexandria database"}, "ground_state": {"method": "r²SCAN", "program": "dft", "energy_above_hull_meV_per_atom": 124, "magnetic_order": "none"}, "notes_on_the_results": {"notes": ["The plasma frequency is 4.93 eV at 4° from c, 3.42 at 8° from [110] and 3.24 at 4° from [1−10], with a root mean square of 3.94. On their own k-mesh, these sums have 0.32 states per eV and atom at the Fermi level.", "The resistivity times λ is 16.7 × 10⁻¹⁶ Ω m² at 4° from c, 27.6 at 11° from a and 28.2 at 10° from the normal to the ac plane, with a harmonic mean of 22.8."]}, "run_times": {"this_property": ["r²SCAN single point with band energies, 9 runs (11 atoms, 180 k-points): from 15 s (bands at 172 k-points) to 92 s (bands at 1,068 k-points) on 16 vCPUs (Intel Xeon), summing to 7.9 min.", "BoltzTraP2, band interpolation and Boltzmann transport, 3 runs (11 atoms, 5 bands): from 4 s (172 irreducible k-points) to 7 s (1,178 irreducible k-points) on 4 vCPUs (AMD EPYC), summing to 15 s.", "BoltzTraP2, band interpolation and Boltzmann transport (11 atoms, 5 bands, 3,204 irreducible k-points): 23 s on 32 vCPUs (AMD EPYC).", "Together these used 2.3 vCPU-hours."]}}